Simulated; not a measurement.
{"formula": "K2Mn(SO4)2·2H2O", "space_group": "P-1", "property": "the gap and the moments in HISS, a hybrid with two range separations", "method": {"name": "a middle-range hybrid, starting from the crystal as relaxed in r²SCAN+U (U = 1.7 eV on Mn)", "program": "dft", "run_in": "HISS", "in_general": "HISS has exact exchange only at middle range (Lucero et al., 2012). Spin–orbit coupling and zero-point motion are left out. Allowing for those, in our tests it usually beat HSE06 in main-group semiconductors above 1.5 eV (tetrahedral ones mostly within 0.3), copper and silver halides, and wide-gap ionic crystals, though there it stays too narrow. Narrower gaps were too wide, and transition-metal oxides' by up to 3 eV. The DFT code gives the levels and the moments, and our own scripts find the band edges among them.", "caveats": ["The authors of HISS fitted its three parameters partly to the band gaps of a small set of solids, and this crystal may have been among them."]}, "notes": ["The DFT code calculated the crystal as relaxed in r²SCAN+U, with no atom moved and in its magnetic order, in HISS, which has exact exchange only at middle range, on PBE: at most 36%, where two electrons are 0.8 Å apart, and none where they meet or are far apart."], "values": {"band_gap_by_HISS_in_eV": 7.0, "excess_of_the_least_direct_gap_over_the_band_gap_by_HISS_in_eV": 0.18}, "structure": {"cell": {"a": 6.543, "b": 7.312, "c": 10.693, "alpha": 72.76, "beta": 74.07, "gamma": 69.93}, "sites": [["K", "2i", 0.2102, 0.249, 0.0994], ["K", "2i", 0.2635, 0.733, 0.43], ["Mn", "2i", 0.2465, 0.0321, 0.7496], ["H", "2i", 0.1616, 0.4315, 0.7173], ["H", "2i", 0.2638, 0.6563, 0.8612], ["H", "2i", 0.3694, 0.6769, 0.7082], ["H", "2i", 0.3659, 0.3355, 0.7923], ["S", "2i", 0.2559, 0.7748, 0.075], ["S", "2i", 0.2679, 0.2274, 0.4138], ["O", "2i", 0.0746, 0.3693, 0.36], ["O", "2i", 0.1113, 0.8752, 0.1846], ["O", "2i", 0.142, 0.6585, 0.0417], ["O", "2i", 0.1903, 0.1068, 0.5468], ["O", "2i", 0.235, 0.7271, 0.7721], ["O", "2i", 0.2931, 0.3187, 0.729], ["O", "2i", 0.3087, 0.9327, 0.9558], ["O", "2i", 0.3929, 0.087, 0.323], ["O", "2i", 0.4165, 0.3324, 0.4255], ["O", "2i", 0.4646, 0.6446, 0.1184]], "relaxed_in": "r²SCAN+U (U = 1.7 eV on Mn)", "starting_structure": "a measured one from the Crystallography Open Database"}, "notes_on_the_results": {"notes": ["Band gap (HISS): 7.00 eV, indirect, from the zone-boundary point k = (0.5, 0.5, 0) to Γ. The least direct gap is 7.18 eV, at Γ. r²SCAN+U's own gap is 4.80 eV, and its least direct gap is 4.99 eV. Here k is in the reciprocal axes of the conventional cell.", "Moments in HISS: Mn 4.32 (4.29 before) μB, with a net moment of 0.00 μB per formula unit."]}, "run_times": {"this_calculation": ["HISS single point with band energies (38 atoms, 18 k-points, bands at 7 k-points, spin-polarised): 13 min on 16 vCPUs (AMD EPYC)."]}}